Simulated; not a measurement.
{"formula": "MnNbF6", "space_group": "P-1", "property": "effective masses", "method": {"name": "r²SCAN+U without spin–orbit coupling or phonons, as the bare bands' conductivity masses, averaged over each edge's carriers at 300 K", "program": "The DFT code and BoltzTraP2 26.3.1"}, "notes": ["A carrier's mass is the harmonic mean over directions.", "The distance to the next band is the least at one k-point, among the states within 0.1 eV of the edge.", "The moments are held in their order, which a real crystal may have lost at 300 K. Another order, even of nearly the same energy, can halve or double a heavy mass.", "Values are capped at 50 mₑ. A heavier mass is only rough, and the interpolation's noise can make it far too light.", "These masses can depend strongly on the U, and with the same U two codes differed by a quarter in one of our tests. Real carriers in such a crystal may hop as small polarons, which are left out.", "The remaining notes are on the crystal's structure and ground state.", "r²SCAN+U can choose the wrong magnetic order, or give one to a crystal that really has none."], "caution": "Some of these results are doubtful; see the notes after them.", "values": {"electron_mass_mₑ": 44, "electron_masses_by_direction_mₑ": {"at 35° from the normal to the ab plane": 30, "at 30° from c": 45, "at 35° from the normal to the ac plane": "over 50"}, "electron_density_of_states_mass_mₑ": 23, "effective_density_of_conduction_states_at_300_K_per_cm3": 2.8e+21, "distance_to_the_next_conduction_band_of_its_spin_eV": 0.01, "hole_mass_mₑ": 26, "hole_masses_by_direction_mₑ": {"at 13° from c": 15, "at 37° from the normal to the ac plane": 23, "at 41° from a": "over 50"}, "hole_density_of_states_mass_mₑ": 14, "effective_density_of_valence_states_at_300_K_per_cm3": 1.3e+21, "distance_to_the_next_valence_band_of_its_spin_eV": 2.28}, "structure": {"cell": {"a": 5.234, "b": 5.318, "c": 5.592, "alpha": 64.2, "beta": 64.62, "gamma": 62.21}, "sites": [["Mn", "1a", 0, 0, 0], ["Nb", "1h", 0.5, 0.5, 0.5], ["F", "2i", 0.1557, 0.3659, 0.7415], ["F", "2i", 0.2593, 0.862, 0.2635], ["F", "2i", 0.3627, 0.7396, 0.7525]], "relaxed_in": "r²SCAN+U (U = 1.7 eV on Mn)", "starting_structure": "a measured one from the Crystallography Open Database"}, "ground_state": {"method": "r²SCAN+U", "program": "dft", "energy_above_hull_meV_per_atom": 0, "magnetic_order": "antiferromagnetic", "kind_of_order_is_decided_in_this_method": false}, "notes_on_the_results": {"notes": ["Electrons: 30.5 mₑ at 35° from the normal to the ab plane, 45.4 at 30° from c and 73 at 35° from the normal to the ac plane, with a harmonic mean of 43.9. Their density-of-states mass, with all bands and valleys, is 23.4 mₑ. At the edge's own wavevector, the next band of its spin lies 0.02 eV higher. Among the states within 0.1 eV of the edge, that vertical distance falls to about 0.01 eV.", "Holes: 15.0 mₑ at 13° from c, 22.9 at 37° from the normal to the ac plane and 150 at 41° from a, with a harmonic mean of 25.7. Their density-of-states mass, with all bands and valleys, is 13.6 mₑ. At the edge's own wavevector, the next band of its spin lies 2.36 eV lower. Among the states within 0.1 eV of the edge, that vertical distance falls to about 2.28 eV.", "The gap of these bands, 0.80 eV, is well under HSE06's, 2.35, but HSE06 can overstate the gaps of such compounds, so either may be the nearer.", "The magnetic cell is twice as large as the crystal's primitive cell. That folds the bands, so the next band can be the same one, brought from another wavevector.", "The remaining notes are on the crystal's structure and ground state.", "The crystal's relaxation began in space group R-3 with 8 atoms in the primitive cell, and didn't keep that symmetry.", "The magnetic order is undecided, since the lowest states are too close to rank with confidence.", "The gap depends on the order: in r²SCAN+U and on the same k-points, another state, with a net moment of 4.0 μB per formula unit, has a gap that is 0.12 eV narrower.", "The crystal has moments on Nb, which has no U, and in our tests on such compounds the gap in r²SCAN+U was typically a third of HSE06's."], "on_the_method": {"known_error": "We have no test on magnets or on bands as narrow as its electrons' and holes', whose masses depend strongly on the functional and the U, and whose real carriers often hop as small polarons."}}, "run_times": {"this_property": ["r²SCAN+U single point with band energies, 4 runs (16 atoms, 200 k-points, spin-polarised): from 49 s (bands at 54 k-points) to 91 s (bands at 320 k-points) on 16 vCPUs (AMD EPYC), summing to 4.3 min.", "BoltzTraP2, band interpolation and Boltzmann transport (16 atoms, 8 bands, 136 irreducible k-points): 5 s on 4 vCPUs (AMD EPYC).", "Together these used 69 vCPU-minutes."]}}